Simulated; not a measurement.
{"material": "amorphous SiO₂/largely crystalline HfO₂ with an oxide layer of 75% Ta and 25% Pr", "family": "dipole layers between amorphous silica and largely crystalline hafnia", "design": {"dopant": "Pr", "codopant": "Ta", "share": 75}, "added_cations_1e14_per_cm2": {"Pr": 1.81, "Ta": 5.44}, "method": "Learned potentials made this structure. NEP89 quenched the two films, and PET-MAD relaxed them, and then, with every mass set to 25 u, melted the middle of the stack at 5000 K, held it at 3200 K for 4.5 ps, cooled it to 1400 K in 9 ps and then to 100 K, and relaxed it. r²SCAN in our DFT code at 500 eV (PAW, Γ point, dipole correction) then relaxed it for up to 12 steps, towards 0.12 eV/Å. Atoms tagged 0 stayed where the potentials put them, and those tagged 2 moved as one body. The undoped stacks' and crystalline oxides' values were calculated beforehand in our DFT code, with the same PAW files. A threshold shift is the vacuum step of a blank, which is the same stack with a layer of HfO₂, less this stack's. The learned potential is poor for open 4f shells, so it melted La in place of Pr, and only the DFT relaxation tells the two apart. There Pr is trivalent, with its 4f electrons held in the core, so their levels are left out of the gap.", "check_against_measurements": "This method missed its check: for six elements, differences between mean shifts were 0.32 V off, where 0.25 was allowed and predicting no change gives 0.44. That supports a large change's direction, and not its size. The other quantities are unchecked. No measured shift was compared for Pr.", "limits": "There is no silicon channel, gate metal or fixed charge, and the layer was put at the interface by hand. The potentials have no explicit long-range electrostatics. PET-MAD's energies favour large dipoles more than r²SCAN's do, so it probably exaggerates differences between layers. The slab's free faces can set its gap. The melt's height is fixed by an assumed volume for each oxide, which the added thickness mostly repeats.", "note": "This is one small glass. Its step scatters from glass to glass by 0.6 to 1.2 V, depending on the layer, so only the mean of many is a prediction. A state's shares are as our DFT code divides it among the atoms, and another division would give other shares.", "caution": "Some of these results are doubtful; see the notes after them.", "zero_of_the_shifts": "The blank only adds HfO₂ to HfO₂, which should shift nothing, yet its vacuum step lies 0.26 ± 0.05 V from that of the stack with no layer, for an unknown cause. So the zero of these shifts is unsure by about that much, and those from the blank were mostly more negative than the measured ones. This layer's mean shift is negative from the blank and positive from the stack with no layer, so the calculation doesn't show which way it moves a threshold.", "threshold_shift_of_all_cells_V": {"mean": -0.26, "standard_error": 0.074, "cells": 127, "mean_from_the_stack_with_no_layer": 0.009}, "r2SCAN": {"vacuum_step_hafnia_less_silica_eV": -1.31, "slab_gap_eV": 4.222, "highest_filled_state_shares": {"O": 0.96, "Si": 0.01, "Hf": 0.02, "Ta": 0.01, "Pr": 0.0}, "lowest_empty_state_shares": {"O": 0.34, "Si": 0.01, "Hf": 0.06, "Ta": 0.58, "Pr": 0.01}, "threshold_shift_V": -0.552, "largest_force_left_eV_per_angstrom": 0.075, "dopants": {"Pr": {"effective_coordination_number": 6.09, "oxygen_bond_angstrom": 2.446, "share_of_its_oxygens_on_Si": 0.29, "share_of_its_oxygens_on_Hf": 0.57}, "Ta": {"effective_coordination_number": 5.13, "oxygen_bond_angstrom": 1.937, "share_of_its_oxygens_on_Si": 0.26, "share_of_its_oxygens_on_Hf": 0.59}}, "Si_O_Si_bridges": 43, "oxygens_on_one_Si": 10, "O_O_bonds": 0}, "structure_from_the_learned_potentials": {"cell_angstrom": [10.5, 10.5, 30.0], "elements": "O O O O Si O Si O O O O O Si O O Si Si Si O Si Si O O O Si O Si O O Si O O O Si O O O O O Si Si O O Si O O O O O Si Si O O O O O O Si Si O Si O O O Si Si O O Si O O Si O Hf Hf O O O O O O O O O O O O Hf O O Hf Hf O O O Hf Hf O O Hf O Hf Hf O Hf Hf Hf Hf O O Hf O Hf O O O O O O O O O O Hf O O O O Hf Hf Hf Hf O O O O Hf O Hf O O Hf O O O O O Ta O Ta Ta O O Ta Ta O O O Pr Pr O O Ta O O O O O O O", "tags": "01001111001000010100011011110001001000001110110010001011111100011010110121211222221112211222122211121112112111222212111121112122211212222221211111111111111111111111111111", "positions_angstrom": [[7.958, 3.794, 7.816], [6.188, 8.574, 10.246], [5.118, 6.359, 5.516], [9.864, 5.05, 6.266], [2.895, 9.684, 9.811], [0.881, 2.916, 10.041], [3.981, 3.134, 10.966], [4.761, 2.531, 18.882], [9.252, 0.925, 7.968], [0.346, 1.408, 5.835], [5.164, 1.971, 11.036], [6.62, 9.999, 7.83], [1.799, 3.466, 8.779], [5.679, 4.941, 7.605], [5.818, 0.955, 5.657], [0.415, 8.172, 13.607], [1.825, 1.175, 6.512], [7.029, 7.229, 10.658], [1.164, 7.209, 6.723], [4.845, 2.131, 6.208], [5.746, 4.946, 5.972], [6.612, 3.541, 9.864], [7.713, 2.594, 12.009], [1.703, 10.051, 6.518], [1.499, 1.771, 11.064], [4.169, 7.029, 12.625], [9.807, 5.382, 14.606], [0.711, 5.322, 15.405], [5.318, 7.782, 7.846], [0.31, 5.913, 7.297], [3.46, 8.271, 6.171], [2.751, 2.5, 11.811], [8.858, 8.914, 8.997], [5.643, 9.071, 8.779], [3.056, 8.944, 11.28], [2.117, 8.838, 8.597], [7.311, 4.863, 5.508], [4.976, 3.59, 5.456], [1.847, 2.175, 7.8], [2.095, 8.552, 6.998], [8.849, 7.362, 9.31], [1.949, 7.762, 13.537], [7.438, 0.903, 9.934], [9.296, 1.217, 6.338], [9.325, 4.21, 13.56], [3.312, 3.607, 9.504], [4.357, 10.012, 9.097], [9.771, 6.56, 8.323], [6.609, 6.628, 12.05], [6.4, 3.652, 8.289], [5.002, 7.804, 6.246], [8.697, 2.614, 5.762], [7.385, 6.567, 9.212], [8.28, 0.032, 5.789], [9.858, 0.201, 10.384], [8.547, 10.46, 12.75], [4.564, 4.452, 11.738], [8.733, 0.077, 9.253], [7.919, 3.326, 13.465], [8.406, 7.919, 16.243], [6.719, 10.214, 6.193], [3.318, 1.574, 5.934], [5.481, 2.404, 7.718], [0.541, 1.208, 12.258], [9.94, 0.014, 11.987], [8.514, 4.124, 6.32], [2.123, 0.56, 10.142], [6.064, 8.851, 5.568], [6.778, 2.17, 10.754], [8.667, 7.478, 10.969], [1.253, 4.799, 8.03], [3.31, 8.363, 12.808], [6.194, 2.402, 22.72], [8.513, 9.411, 20.376], [7.658, 2.4, 24.113], [5.009, 10.475, 16.807], [2.307, 4.176, 20.351], [0.94, 5.902, 22.723], [0.941, 9.407, 22.72], [0.943, 2.406, 22.73], [8.916, 9.416, 22.522], [3.704, 7.656, 24.479], [4.764, 0.707, 20.825], [9.961, 2.152, 18.863], [5.814, 7.822, 17.06], [6.511, 4.148, 24.542], [3.668, 9.417, 22.524], [6.776, 1.115, 15.891], [4.842, 4.172, 20.862], [3.703, 4.154, 24.49], [5.08, 7.651, 23.014], [7.663, 5.899, 24.112], [4.769, 5.935, 18.992], [1.266, 7.655, 24.532], [8.919, 2.403, 22.531], [5.074, 0.653, 23.012], [5.866, 4.238, 18.991], [0.622, 0.295, 17.227], [3.405, 7.76, 16.044], [10.325, 0.655, 23.015], [4.575, 9.347, 19.031], [5.927, 7.736, 19.197], [3.272, 9.396, 20.504], [6.516, 7.65, 24.538], [2.053, 6.459, 16.488], [5.861, 0.569, 19.006], [7.663, 9.404, 24.109], [3.405, 2.418, 20.41], [10.062, 0.548, 20.795], [2.201, 0.71, 20.732], [2.413, 5.902, 24.109], [6.19, 9.402, 22.724], [2.411, 2.404, 24.118], [8.95, 4.154, 24.486], [6.448, 9.764, 14.853], [1.259, 0.652, 24.541], [5.88, 4.65, 16.857], [6.662, 4.358, 13.586], [2.847, 4.357, 16.869], [9.948, 4.147, 20.883], [8.95, 0.652, 24.487], [1.769, 9.451, 19.084], [7.473, 0.84, 20.398], [8.687, 5.881, 20.351], [6.508, 0.653, 24.538], [2.202, 7.576, 20.681], [3.701, 0.655, 24.486], [1.262, 4.156, 24.544], [10.328, 7.655, 23.01], [8.773, 2.399, 20.441], [0.716, 7.662, 19.196], [10.327, 4.152, 23.018], [9.983, 6.0, 18.898], [8.918, 5.905, 22.526], [8.955, 7.656, 24.479], [3.67, 5.9, 22.526], [2.412, 9.407, 24.107], [3.668, 2.407, 22.532], [5.075, 4.149, 23.017], [7.473, 7.579, 20.585], [6.192, 5.898, 22.727], [3.364, 5.91, 20.432], [7.083, 9.42, 18.908], [7.554, 4.035, 20.039], [9.724, 9.229, 18.738], [4.035, 9.283, 13.924], [9.976, 7.695, 20.869], [9.91, 9.466, 16.68], [4.749, 7.646, 20.918], [5.282, 5.568, 13.083], [7.242, 6.511, 16.446], [8.513, 0.08, 16.333], [7.287, 6.132, 18.432], [0.858, 0.687, 19.161], [4.891, 8.974, 15.736], [2.116, 6.239, 18.515], [4.056, 5.009, 14.49], [10.427, 9.127, 14.82], [7.857, 8.506, 13.627], [0.834, 4.068, 18.512], [4.971, 2.26, 15.47], [9.909, 6.845, 13.749], [4.412, 3.922, 15.944], [6.892, 1.786, 17.752], [0.099, 9.018, 12.27], [6.256, 6.806, 14.746], [0.66, 7.787, 17.052], [7.789, 2.29, 14.674], [2.077, 2.068, 18.744], [8.595, 5.359, 15.704]]}, "structure_after_r2SCAN": {"cell_angstrom": [10.5, 10.5, 30.0], "elements": "O O O O Si O Si O O O O O Si O O Si Si Si O Si Si O O O Si O Si O O Si O O O Si O O O O O Si Si O O Si O O O O O Si Si O O O O O O Si Si O Si O O O Si Si O O Si O O Si O Hf Hf O O O O O O O O O O O O Hf O O Hf Hf O O O Hf Hf O O Hf O Hf Hf O Hf Hf Hf Hf O O Hf O Hf O O O O O O O O O O Hf O O O O Hf Hf Hf Hf O O O O Hf O Hf O O Hf O O O O O Ta O Ta Ta O O Ta Ta O O O Pr Pr O O Ta O O O O O O O", "tags": "01001111001000010100011011110001001000001110110010001011111100011010110121211222221112211222122211121112112111222212111121112122211212222221211111111111111111111111111111", "positions_angstrom": [[7.958, 3.794, 7.816], [6.182, 8.558, 10.237], [5.118, 6.359, 5.516], [9.864, 5.05, 6.266], [2.879, 9.69, 9.781], [0.869, 2.912, 10.035], [3.939, 3.088, 10.905], [4.377, 2.308, 18.576], [9.252, 0.925, 7.968], [0.346, 1.408, 5.835], [5.084, 1.898, 10.93], [6.62, 9.999, 7.83], [1.799, 3.466, 8.779], [5.679, 4.941, 7.605], [5.818, 0.955, 5.657], [0.24, 7.956, 13.359], [1.825, 1.175, 6.512], [7.002, 7.192, 10.618], [1.164, 7.209, 6.723], [4.845, 2.131, 6.208], [5.746, 4.946, 5.972], [6.61, 3.496, 9.857], [7.603, 2.391, 11.963], [1.703, 10.051, 6.518], [1.472, 1.746, 11.048], [4.094, 7.005, 12.505], [9.57, 5.218, 14.407], [0.423, 5.106, 15.274], [5.318, 7.782, 7.846], [0.31, 5.913, 7.297], [3.46, 8.271, 6.171], [2.719, 2.491, 11.79], [8.858, 8.914, 8.997], [5.643, 9.071, 8.779], [2.928, 8.879, 11.197], [2.117, 8.838, 8.597], [7.311, 4.863, 5.508], [4.976, 3.59, 5.456], [1.847, 2.175, 7.8], [2.095, 8.552, 6.998], [8.826, 7.358, 9.287], [1.756, 7.464, 13.322], [7.37, 0.825, 9.87], [9.296, 1.217, 6.338], [9.179, 4.009, 13.392], [3.304, 3.588, 9.455], [4.357, 10.012, 9.097], [9.771, 6.56, 8.323], [6.559, 6.58, 11.994], [6.4, 3.652, 8.289], [5.002, 7.804, 6.246], [8.697, 2.614, 5.762], [7.365, 6.563, 9.158], [8.28, 0.032, 5.789], [9.83, 0.25, 10.349], [8.548, 10.342, 12.693], [4.531, 4.426, 11.594], [8.708, 0.069, 9.229], [7.75, 3.181, 13.369], [8.138, 7.716, 16.024], [6.719, 10.214, 6.193], [3.318, 1.574, 5.934], [5.481, 2.404, 7.718], [0.549, 1.118, 12.24], [9.935, -0.061, 11.929], [8.514, 4.124, 6.32], [2.128, 0.574, 10.102], [6.064, 8.851, 5.568], [6.695, 2.077, 10.676], [8.63, 7.437, 10.94], [1.253, 4.799, 8.03], [3.094, 8.232, 12.686], [5.701, 2.173, 22.426], [8.098, 9.184, 20.09], [7.165, 2.171, 23.819], [4.712, 10.343, 16.642], [1.871, 3.952, 20.018], [0.448, 5.674, 22.429], [0.448, 9.178, 22.426], [0.45, 2.176, 22.436], [8.423, 9.186, 22.228], [3.212, 7.427, 24.185], [4.311, 0.479, 20.52], [9.586, 1.957, 18.577], [5.551, 7.652, 16.821], [6.018, 3.919, 24.248], [3.175, 9.188, 22.23], [6.499, 0.952, 15.669], [4.384, 3.942, 20.563], [3.21, 3.925, 24.196], [4.588, 7.422, 22.72], [7.17, 5.67, 23.818], [4.383, 5.721, 18.708], [0.773, 7.426, 24.238], [8.426, 2.174, 22.237], [4.582, 0.424, 22.718], [5.453, 4.011, 18.714], [0.285, 0.104, 16.961], [3.155, 7.555, 15.876], [9.832, 0.426, 22.721], [4.161, 9.101, 18.746], [5.52, 7.514, 18.952], [2.845, 9.167, 20.209], [6.023, 7.421, 24.244], [1.792, 6.264, 16.268], [5.463, 0.348, 18.738], [7.17, 9.175, 23.815], [2.983, 2.202, 20.101], [9.627, 0.321, 20.498], [1.761, 0.506, 20.463], [1.92, 5.674, 23.815], [5.697, 9.173, 22.43], [1.919, 2.175, 23.823], [8.458, 3.925, 24.192], [6.074, 9.604, 14.609], [0.766, 0.423, 24.247], [5.55, 4.438, 16.597], [6.524, 4.242, 13.438], [2.542, 4.134, 16.618], [9.492, 3.919, 20.6], [8.457, 0.423, 24.193], [1.34, 9.229, 18.833], [7.053, 0.615, 20.144], [8.28, 5.644, 20.051], [6.015, 0.424, 24.244], [1.758, 7.341, 20.413], [3.208, 0.426, 24.192], [0.769, 3.927, 24.25], [9.835, 7.426, 22.716], [8.348, 2.176, 20.13], [0.311, 7.421, 18.928], [9.834, 3.923, 22.724], [9.615, 5.744, 18.616], [8.425, 5.676, 22.232], [8.462, 7.427, 24.185], [3.177, 5.671, 22.232], [1.919, 9.178, 23.813], [3.175, 2.178, 22.238], [4.582, 3.92, 22.723], [7.042, 7.35, 20.328], [5.699, 5.669, 22.433], [2.934, 5.682, 20.128], [6.677, 9.199, 18.654], [7.12, 3.8, 19.758], [9.321, 8.991, 18.432], [3.615, 9.214, 13.856], [9.532, 7.471, 20.567], [9.629, 9.244, 16.429], [4.289, 7.426, 20.63], [5.183, 5.524, 12.991], [6.956, 6.311, 16.252], [8.217, -0.197, 15.924], [6.938, 5.908, 18.203], [0.464, 0.489, 18.903], [4.569, 8.848, 15.566], [1.751, 6.01, 18.265], [3.839, 4.849, 14.26], [10.199, 8.885, 14.574], [7.738, 8.455, 13.61], [0.486, 3.836, 18.137], [4.714, 2.049, 15.154], [9.706, 6.648, 13.521], [4.103, 3.687, 15.668], [6.604, 1.56, 17.54], [0.101, 8.923, 12.075], [5.992, 6.631, 14.571], [0.37, 7.587, 16.791], [7.585, 2.196, 14.614], [1.71, 1.84, 18.443], [8.315, 5.202, 15.461]]}, "notes_on_the_results": {"known_limit": "Where our DFT code holds a lanthanide's 4f shell in the core, it uses pslibrary's PAW files with an added f projector. That projector was set by agreement with VASP, so a repeat in VASP isn't wholly independent. "}, "run_times": ["melt and quench of 2 cells with the learned potential PET-MAD, 64 runs (170 atoms): 3,091 to 5,997 s each on 4 vCPUs (AMD EPYC, Intel Xeon).", "r²SCAN relaxation in our DFT code, 128 runs (170 atoms): 136 to 836 s each on 16 vCPUs (AMD EPYC, Intel Xeon).", "HSE06 single point in our DFT code, 4 runs (170 atoms): 491 to 578 s each on 16 vCPUs (AMD EPYC)."]}